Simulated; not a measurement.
{"title": "Dissociative adsorption, on bare Al(111): Mo(CO)₆ dissociates at its bond to CO", "sort": "dissociative adsorption", "process": "Steps of this sort occur in chemical vapour and atomic layer deposition. These molecules and this surface are one of many combinations that were calculated for comparison, and need not be a working process.", "equation": "Mo(CO)₆ → Mo(CO)₅* + CO*", "notation": "A star marks what is bound to the surface. CO is carbonyl.", "surface": "bare Al(111)", "molecules": ["Mo(CO)₆, hexacarbonylmolybdenum"], "series": [{"series": "on several surfaces: Mo(CO)₆ dissociates at its bond to CO", "what_changes": "the surface", "here": "bare Al(111)"}, {"series": "on bare Al(111): M(CO)₆ dissociates at its bond to CO", "what_changes": "the central atom M", "here": "Mo"}, {"series": "on bare Al(111): MoL₆ dissociates at its bond to L", "what_changes": "the ligand L", "here": "CO"}], "method": {"slab": "The slab was cut from the bulk crystal, with 4 atomic layers. The lowest 2 are held at the bulk's places. The cell has r²SCAN+rVV10's own lattice constants. For this record DFT relaxed all but the 32 held atoms of the slab's 64 (Al₆₄), in a periodic cell of 11.28 by 11.28 Å at 120° (1.10 nm²) that is 27.5 Å high.", "dft": "Plane-wave PAW DFT in our DFT code, with a cutoff of 540 eV (around which the plane waves fade out), a 3×3 mesh of k-points centred on Γ, Gaussian smearing of 0.2 eV and a dipole correction. Each gas is one molecule in a box, at the same cutoff. Structures were converged on r²SCAN+rVV10's own forces, to 0.03 eV/Å unless a doubt says otherwise, by our optimiser, in which a learned potential only chooses the next point. Each energy is then a single point with a search for lower electronic states, magnetic ones included. The values in rev-vdW-DF2 and RPBE are such single points on r²SCAN+rVV10's structures, and not those methods' own minima or saddles. RPBE has no dispersion term, so can put a state that dispersion binds, as it does a large adsorbed molecule, far too high.", "search": "Paths were searched with the potential PET-MAD (PET-MAD-S 1.6, learned from r²SCAN without spin), with D3(BJ) added. From 6 choices of reacting atoms it relaxed 224 poses with the bonds half made, tried to climb from 40 of them to saddles, and drove the bonds from 20 other starts, and found 14 paths, repeats included. The choices were of these sorts: over one Al atom; with the molecule's Mo brought to an Al atom bonded to nine Al, and its C to an Al atom bonded to nine Al; with only the ligand brought to an Al atom bonded to nine Al. A second learned potential made 164 further searches for saddles and relaxed 200 poses of the adsorbed gas. 4 of the lowest paths were then tried in DFT. The record gives one that runs downhill from the gas if there is one, and otherwise the lowest, preferring those without side reactions. Each saddle has a negative curvature in DFT, and was followed down on both sides. A lower path, or another reaction altogether, may exist. Any barrier between the gas and the path's start wasn't searched for in DFT.", "zero_point_terms": "They are harmonic, from the vibrations of 14 atoms at and around the reacting bonds, with all the others held. Each is for r²SCAN+rVV10's own states, and needn't suit a method whose value is between others.", "warnings": "The optimiser's points go through the program's interface for dynamics, which can warn of a trajectory's energy whenever the search jumps to an unrelated structure. A real change of electronic state at a given structure shows against its single point, and is then listed as a doubt."}, "known_errors": ["This sort of step missed our check against measurements. Against 10 barriers from the gas to the dissociation of H₂, CH₄ and NH₃ on elemental metals, derived from experiments, r²SCAN+rVV10 was off by 0.34 eV on average (55% of their mean size), and too low in 9. Of 24 differences over 0.3 eV between those cases, r²SCAN+rVV10 had the right sign in 24, and was off by 0.26 eV (35%) on average. Most of the references are for a rigid face, where ours relaxes. That of H₂ on Ru is on the way in from the gas, where ours is a later saddle. No precursor was checked.", "In 97 random steps of this kind, searched with one potential, a second search with twice the tries found a path more than 0.1 eV lower, or one with no barrier, in 16, where barriers averaged 0.9 eV. Three slower ones hadn't ended, and neither search can find a mechanism that wasn't among its routes.", "On our structures, mostly of non-metals, VASP's single points repeated 133 of r²SCAN+rVV10's barriers to 0.008 eV on average (1% of their mean size), and 159 reaction energies to 0.012 eV (1%). A finer k-mesh moved such values by under 0.01 eV on average (under 1%), and by 0.17 eV at most.", "Energies are electronic ones, extrapolated to no smearing, with no zero-point, thermal or entropy terms and no spin–orbit coupling. They hold for this slab and coverage, and the slab's size wasn't varied for this case."], "reacting_bonds": {"site_and_mechanism": "over one Al atom (as the search began, since a pair that it drew together doesn't meet on the path)", "bonds_to_break": ["Mo65–C68"], "pairs_that_the_search_drew_together": ["Mo65–Al51", "C68–Al51"]}, "outcome": "Two saddles were found on the path.", "values": [{"quantity": "barrier", "definition": "The energy of saddle 2 less that of intermediate 2. It's the path's largest rise from a minimum to a later saddle.", "eV": {"r²SCAN+rVV10": 0.77, "rev-vdW-DF2": 0.67, "RPBE": 1.35}, "agreement": "The slab's 2 methods with dispersion span 0.10 eV, or 13% of r²SCAN+rVV10's value.", "zero_point_term_to_add_eV": {"r²SCAN+rVV10": -0.04}}, {"quantity": "saddle's energy from the gas", "definition": "The energy of saddle 2 less that of the reactants apart. It's negative where the saddle lies below the gas's level.", "eV": {"r²SCAN+rVV10": 0.41, "rev-vdW-DF2": 0.34, "RPBE": 1.54}, "agreement": "The slab's 2 methods with dispersion agree on the sign, and span 0.07 eV, or 17% of r²SCAN+rVV10's value. RPBE, without dispersion, has the same sign as r²SCAN+rVV10.", "zero_point_term_to_add_eV": {"r²SCAN+rVV10": -0.04}}, {"quantity": "reverse barrier", "definition": "The energy of saddle 2 less that of the path's end. It's the largest such rise on the way back from the path's end. In RPBE, another of the path's saddles or minima gives a larger value, which is the one given.", "eV": {"r²SCAN+rVV10": 1.03, "rev-vdW-DF2": 0.93, "RPBE": 0.94}, "agreement": "The slab's 2 methods with dispersion span 0.10 eV, or 10% of r²SCAN+rVV10's value.", "zero_point_term_to_add_eV": {"r²SCAN+rVV10": -0.01}}, {"quantity": "largest rise", "definition": "Each method's own largest rise from one state to a later one, between the reactants and the products, among the states that it calculated. In r²SCAN+rVV10 it's from intermediate 2 to saddle 2.", "eV": {"r²SCAN+rVV10": 0.77, "rev-vdW-DF2": 0.67, "RPBE": 1.54}, "agreement": "The slab's 2 methods with dispersion span 0.10 eV, or 13% of r²SCAN+rVV10's value.", "zero_point_term_to_add_eV": {"r²SCAN+rVV10": -0.04}}, {"quantity": "adsorption energy", "definition": "The energy of intermediate 2 less that of the reactants apart. It's negative where the gas binds, before it reacts. Only places near the reacting sites were searched.", "eV": {"r²SCAN+rVV10": -0.36, "rev-vdW-DF2": -0.33, "RPBE": 0.19}, "agreement": "The slab's 2 methods with dispersion agree on the sign, and span 0.03 eV, or 8% of r²SCAN+rVV10's value. RPBE, without dispersion, has the opposite sign to r²SCAN+rVV10.", "zero_point_term_to_add_eV": {"r²SCAN+rVV10": 0.01}}, {"quantity": "reaction energy", "definition": "The energy of the path's end less that of the reactants apart. It's negative where the step releases energy. The product is the minimum in which this path ends, and may not be the lowest.", "eV": {"r²SCAN+rVV10": -0.62, "rev-vdW-DF2": -0.58, "RPBE": 0.74}, "agreement": "The slab's 2 methods with dispersion agree on the sign, and span 0.04 eV, or 6% of r²SCAN+rVV10's value. RPBE, without dispersion, has the opposite sign to r²SCAN+rVV10.", "zero_point_term_to_add_eV": {"r²SCAN+rVV10": -0.03}}, {"quantity": "reaction energy to the lowest product found", "definition": "The same equation's energy, to the lowest product of a separate search over sites and conformers, which a learned potential proposed and DFT relaxed. No path to that product was calculated. This case's series take this value. Its route or site, before it relaxed: over one Al atom. In it Mo65 is bonded to C76, C68, C72, C74, C70, Al61, Al62 and Al50; C66 is bonded to O67 and Al52.", "eV": {"r²SCAN+rVV10": -0.69, "rev-vdW-DF2": -0.67, "RPBE": 0.58}, "agreement": "The slab's 2 methods with dispersion agree on the sign, and span 0.02 eV, or 3% of r²SCAN+rVV10's value. RPBE, without dispersion, has the opposite sign to r²SCAN+rVV10."}], "rate_constants": {"about": "log₁₀ of rates in s⁻¹ over one saddle at one site, by harmonic transition-state theory. Each takes its method's energies, and r²SCAN+rVV10's quantum vibrations of the atoms that the zero-point terms cover, with those under 50 cm⁻¹ raised to that. The spread is that of the methods with dispersion. It isn't the whole error, since tunnelling, other paths, anharmonic motion and the other atoms' entropy are left out. None is given where a barrier is too low for the theory, or from a molecule that the method binds by under 3kT. They haven't been checked against measurements, and aren't rates of growth or etching.", "tables": [{"of": "From the gas over saddle 2. It's for a free site and an ideal gas at 1 Torr, and holds while adsorbed molecules mostly desorb again. None is given where they would mostly fill the site.", "rates": [{"celsius": 100, "log10_per_second": {"r²SCAN+rVV10": -5.6, "rev-vdW-DF2": -4.7, "RPBE": -20.9}, "spread_in_decades": 0.9}, {"celsius": 200, "log10_per_second": {"r²SCAN+rVV10": -4.3, "rev-vdW-DF2": -3.6, "RPBE": -16.4}, "spread_in_decades": 0.7}, {"celsius": 300, "log10_per_second": {"r²SCAN+rVV10": -3.5, "rev-vdW-DF2": -2.9, "RPBE": -13.4}, "spread_in_decades": 0.6}, {"celsius": 400, "log10_per_second": {"r²SCAN+rVV10": -2.8, "rev-vdW-DF2": -2.3, "RPBE": -11.3}, "spread_in_decades": 0.5}]}, {"of": "From intermediate 2 over saddle 2. The molecule can desorb instead, so this doesn't rank gases by how readily they react.", "rates": [{"celsius": 100, "log10_per_second": {"r²SCAN+rVV10": 1.9, "rev-vdW-DF2": 3.3, "RPBE": null}, "spread_in_decades": 1.4}, {"celsius": 200, "log10_per_second": {"r²SCAN+rVV10": 4.0, "rev-vdW-DF2": 5.1, "RPBE": null}, "spread_in_decades": 1.1}, {"celsius": 300, "log10_per_second": {"r²SCAN+rVV10": 5.4, "rev-vdW-DF2": 6.2, "RPBE": null}, "spread_in_decades": 0.8}, {"celsius": 400, "log10_per_second": {"r²SCAN+rVV10": 6.4, "rev-vdW-DF2": 7.1, "RPBE": null}, "spread_in_decades": 0.7}]}, {"of": "Backwards from the path's end over saddle 2. In RPBE another saddle or minimum gives a larger rise, so there the step is probably slower.", "rates": [{"celsius": 100, "log10_per_second": {"r²SCAN+rVV10": -1.4, "rev-vdW-DF2": -0.1, "RPBE": 1.6}, "spread_in_decades": 1.3}, {"celsius": 200, "log10_per_second": {"r²SCAN+rVV10": 1.5, "rev-vdW-DF2": 2.5, "RPBE": 3.9}, "spread_in_decades": 1.0}, {"celsius": 300, "log10_per_second": {"r²SCAN+rVV10": 3.4, "rev-vdW-DF2": 4.3, "RPBE": 5.4}, "spread_in_decades": 0.9}, {"celsius": 400, "log10_per_second": {"r²SCAN+rVV10": 4.7, "rev-vdW-DF2": 5.5, "RPBE": 6.4}, "spread_in_decades": 0.8}]}]}, "notes": ["Where two minima follow each other on the path, the saddle between them wasn't located. They can differ in conformation or in bonding."], "states": {"about": "All of these are r²SCAN+rVV10's, unless a key names another method. An atom's number is its place in the cell, and a bonded neighbour is any atom within about 1.3 times the sum of the covalent radii, which at a saddle can be a mere contact. Energies count from the surface before the step, with any arriving gas far away. An imaginary wavenumber is from DFT's curvature along a direction that the optimiser's model gave, so its size is a lower limit. Stiff vibrations are the harmonic ones above 1300 cm⁻¹, of the atoms around the reacting bonds alone. Bader's charges are left out where their basins were doubtful, and on a slab with covalent bonds between like atoms, where their signs can mislead. Löwdin's are on another scale, and are too positive by the electrons that their orbitals miss, as their mean shows. Where a molecule has no bound empty level, its LUMO is a state of its box. The dipole is the whole cell's, and is positive where its positive end is on top.", "in_order": [{"state": "the surface before the step", "is": "a minimum", "bonded_neighbours_Å": {"Al51": "9 Al at 2.82 to 2.83"}, "loewdin_charges_e": {"Al51": 0.05, "mean of all atoms": 0.05}, "work_function_eV": 4.14, "dipole_e_Å": 0.0}, {"state": "the arriving gas", "is": "a molecule of MoC₆O₆", "lengths_Å": {"Mo65–C68": 2.05}, "stiff_vibrations_per_cm": [2042, 2042, 2043, 2068, 2069, 2165], "bonded_neighbours_Å": {"Mo65": "C74 2.05, C66 2.05, C72 2.05, C70 2.05, C68 2.05, C76 2.05", "C68": "O69 1.14, Mo65 2.05"}, "bader_charges_e": {"Mo65": 1.45, "C68": 0.93}, "loewdin_charges_e": {"Mo65": 0.33, "C68": 0.24, "mean of all atoms": 0.07}, "homo_lumo_gap_eV": {"r²SCAN+rVV10": 3.91}}, {"state": "the path's start", "is": "a minimum", "energy_eV": 0.02, "lengths_Å": {"Mo65–C68": 2.17, "Mo65–Al51": 4.66, "C68–Al51": 4.4}, "other_bonds_since_the_reactants": "Al49–O69 and Al50–C68 formed"}, {"state": "intermediate 1", "is": "a minimum", "energy_eV": 0.01, "lengths_Å": {"Mo65–C68": 2.18, "Mo65–Al51": 4.63, "C68–Al51": 4.37}, "stiff_vibrations_per_cm": [1952, 1997, 2032, 2045, 2108], "bonded_neighbours_Å": {"Al51": "9 Al at 2.77 to 2.83", "Mo65": "C74 2.03, C66 2.05, C70 2.05, C72 2.05, C76 2.06, C68 2.18", "C68": "O69 1.27, Al50 2.12, Mo65 2.18"}, "loewdin_charges_e": {"Al51": 0.06, "Mo65": 0.43, "C68": -0.1, "mean of all atoms": 0.05}, "work_function_eV": 4.83, "dipole_e_Å": -0.44, "other_bonds_since_the_reactants": "Al49–O69 and Al50–C68 formed"}, {"state": "saddle 1", "is": "a saddle", "energy_eV": 0.16, "lengths_Å": {"Mo65–C68": 2.09, "Mo65–Al51": 4.98, "C68–Al51": 4.84}, "imaginary_wavenumber_per_cm": 128, "stiff_vibrations_per_cm": [1614, 2000, 2026, 2042, 2061, 2122], "bonded_neighbours_Å": {"Al51": "9 Al at 2.80 to 2.83", "Mo65": "C74 2.04, C76 2.04, C72 2.06, C70 2.06, C66 2.07, C68 2.09", "C68": "O69 1.20, Mo65 2.09"}, "loewdin_charges_e": {"Al51": 0.05, "Mo65": 0.4, "C68": 0.09, "mean of all atoms": 0.05}, "work_function_eV": 4.31, "dipole_e_Å": -0.12, "other_bonds_since_the_reactants": "Al49–O69 formed"}, {"state": "intermediate 2", "is": "a minimum", "energy_eV": -0.36, "lengths_Å": {"Mo65–C68": 2.06, "Mo65–Al51": 5.82, "C68–Al51": 6.01}, "stiff_vibrations_per_cm": [2024, 2024, 2049, 2062, 2062, 2158], "bonded_neighbours_Å": {"Al51": "9 Al at 2.82 to 2.83", "Mo65": "C72 2.05, C74 2.05, C76 2.05, C66 2.05, C68 2.06, C70 2.06", "C68": "O69 1.14, Mo65 2.06"}, "loewdin_charges_e": {"Al51": 0.04, "Mo65": 0.34, "C68": 0.23, "mean of all atoms": 0.06}, "work_function_eV": 4.04, "dipole_e_Å": 0.06}, {"state": "intermediate 3", "is": "a minimum", "energy_eV": -0.34, "lengths_Å": {"Mo65–C68": 2.06, "Mo65–Al51": 5.71, "C68–Al51": 5.56}}, {"state": "saddle 2", "is": "a saddle", "energy_eV": 0.41, "lengths_Å": {"Mo65–C68": 2.52, "Mo65–Al51": 3.47, "C68–Al51": 3.68}, "imaginary_wavenumber_per_cm": 55, "stiff_vibrations_per_cm": [1795, 1935, 1978, 2025, 2042, 2102], "bonded_neighbours_Å": {"Al51": "9 Al at 2.80 to 2.92", "Mo65": "C74 1.96, C66 2.04, C70 2.05, C76 2.05, C72 2.06, C68 2.52", "C68": "O69 1.17, Al50 2.16, Mo65 2.52"}, "loewdin_charges_e": {"Al51": 0.0, "Mo65": 0.43, "C68": 0.09, "mean of all atoms": 0.05}, "work_function_eV": 4.78, "dipole_e_Å": -0.42, "other_bonds_since_the_reactants": "Al50–C68 formed"}, {"state": "the path's end", "is": "a minimum", "energy_eV": -0.62, "lengths_Å": {"Mo65–C68": 4.16, "Mo65–Al51": 3.07, "C68–Al51": 3.91}, "stiff_vibrations_per_cm": [1954, 1974, 1982, 2006, 2023, 2087], "bonded_neighbours_Å": {"Al51": "9 Al at 2.82 to 2.93, Mo65 3.07", "Mo65": "C74 1.99, C66 2.05, C70 2.05, C72 2.05, C76 2.05, Al63 2.98, Al51 3.07, Al62 3.08", "C68": "O69 1.15, Al50 2.00"}, "loewdin_charges_e": {"Al51": 0.02, "Mo65": 0.4, "C68": 0.19, "mean of all atoms": 0.05}, "work_function_eV": 4.63, "dipole_e_Å": -0.32, "other_bonds_since_the_reactants": "Al50–C68, Al62–Mo65 and Al63–Mo65 formed"}]}, "structures": {"about": "Positions in Å of the reacting groups and the atoms that hold them, with the vacuum along +z. The slab is periodic in its plane, so two bonded atoms may be printed a cell apart. The minima and saddles are r²SCAN+rVV10's.", "the path's start": "Al49 5.66 -3.34 13.03; Al50 4.23 -0.77 13.08; Al51 2.82 1.61 12.85; Al62 1.40 -0.81 12.88; Al63 0.00 1.62 12.90; Mo65 4.54 -0.49 16.64; C66 3.97 1.38 16.07; O67 3.62 2.48 15.96; C68 4.93 -1.68 14.87; O69 5.42 -2.85 14.83; C70 2.57 -1.08 16.55; O71 1.47 -1.39 16.48; C72 6.51 0.08 16.56; O73 7.60 0.40 16.48; C74 4.32 0.23 18.53; O75 4.23 0.56 19.62; C76 5.04 -2.26 17.58; O77 5.30 -3.21 18.15", "saddle 1": "Al49 5.65 -3.29 12.99; Al50 4.24 -0.80 13.00; Al51 2.82 1.62 12.87; Al62 1.40 -0.81 12.90; Al63 0.00 1.63 12.90; Mo65 4.52 -0.66 16.95; C66 4.11 1.25 16.27; O67 3.87 2.36 16.13; C68 5.01 -1.91 15.35; O69 5.46 -2.98 15.04; C70 2.52 -1.13 16.76; O71 1.41 -1.38 16.64; C72 6.51 -0.16 17.00; O73 7.62 0.12 17.00; C74 4.23 0.13 18.81; O75 4.10 0.49 19.88; C76 4.86 -2.39 17.99; O77 5.04 -3.33 18.61", "saddle 2": "Al49 5.66 -3.27 12.84; Al50 4.20 -0.79 12.99; Al51 2.81 1.64 13.02; Al62 1.40 -0.81 12.91; Al63 -0.03 1.65 12.84; Mo65 2.67 0.49 16.29; C66 2.12 2.39 15.79; O67 1.72 3.48 15.78; C68 4.41 -0.92 15.14; O69 5.25 -1.48 15.72; C70 0.74 -0.12 15.99; O71 -0.38 -0.41 16.01; C72 4.52 1.24 16.78; O73 5.53 1.69 17.09; C74 2.08 1.11 18.06; O75 1.75 1.48 19.09; C76 2.89 -1.30 17.27; O77 2.95 -2.26 17.88", "the path's end": "Al49 5.66 -3.28 12.85; Al50 4.25 -0.83 12.95; Al51 2.81 1.63 13.03; Al62 1.40 -0.80 13.03; Al63 -0.02 1.64 13.04; Mo65 1.30 0.88 15.59; C66 0.78 2.85 15.85; O67 0.49 3.91 16.17; C68 4.83 -1.18 14.83; O69 5.10 -1.34 15.93; C70 -0.67 0.39 15.85; O71 -1.74 0.12 16.17; C72 3.26 1.46 15.80; O73 4.30 1.80 16.14; C74 1.34 0.86 17.58; O75 1.36 0.85 18.72; C76 1.76 -1.10 15.80; O77 1.97 -2.18 16.15"}, "run_times": ["search for the step's paths with the learned potential PET-MAD and D3(BJ) (77 atoms): 5,466 s on 16 vCPUs (Intel Xeon).", "first guesses at the step's saddles with the learned potential PET-MAD and D3(BJ) (77 atoms): 288 s on 16 vCPUs (Intel Xeon).", "searches for saddles and their ends with a learned potential, and not DFT, 3 runs (77 atoms): 12 to 79 s each on one shared H100.", "turning groups about their bonds, with no energies: 2 s on 4 vCPUs (AMD EPYC).", "relaxations with a learned potential, and not DFT, 2 runs (77 atoms): 22 to 51 s each on one shared H100.", "checks of the proposed structures with the learned potential PET-MAD and D3(BJ), 2 runs (77 atoms): 20 to 105 s each on 8 vCPUs (AMD EPYC, Intel Xeon).", "r²SCAN+rVV10 relaxation in our DFT code, with the learned potential PET-MAD choosing the steps, 9 runs (64 to 77 atoms): 46 to 820 s each on 16 vCPUs (AMD EPYC, Intel Xeon, Intel Xeon 6975P-C).", "r²SCAN+rVV10 single point in our DFT code, with a search for lower electronic states, 16 runs (64 to 77 atoms): 150 to 463 s each on 16 vCPUs (AMD EPYC, AMD EPYC 9755, Intel Xeon).", "r²SCAN+rVV10 relaxation of a molecule in our DFT code, with the learned potential PET-MAD choosing the steps (13 atoms): 100 s on 8 vCPUs (AMD EPYC).", "r²SCAN+rVV10 single point of a molecule in our DFT code, with a search for lower electronic states (13 atoms): 61 s on 8 vCPUs (AMD EPYC).", "r²SCAN+rVV10 search for saddles and their ends in our DFT code, with the learned potential PET-MAD choosing the steps (77 atoms): 13,120 s on 16 vCPUs (Intel Xeon).", "search for the lowest product with the learned potential PET-MAD and D3(BJ) (77 atoms): 492 s on 16 vCPUs (AMD EPYC).", "rev-vdW-DF2 single point in our DFT code, with a search for lower electronic states, 2 runs (64 to 77 atoms): 106 to 119 s each on 16 vCPUs (AMD EPYC).", "RPBE single point in our DFT code, with a search for lower electronic states, 2 runs (64 to 77 atoms): 81 to 108 s each on 16 vCPUs (AMD EPYC).", "rev-vdW-DF2 single point of a molecule in our DFT code, with a search for lower electronic states (13 atoms): 41 s on 8 vCPUs (AMD EPYC).", "RPBE single point of a molecule in our DFT code, with a search for lower electronic states (13 atoms): 23 s on 8 vCPUs (AMD EPYC).", "rev-vdW-DF2 single points on 5 structures in our DFT code, with a search for lower electronic states (77 atoms): 968 s on 16 vCPUs (Intel Xeon).", "RPBE single points on 5 structures in our DFT code, with a search for lower electronic states (77 atoms): 471 s on 16 vCPUs (AMD EPYC).", "r²SCAN+rVV10 force constants by finite differences in our DFT code, 6 runs (64 to 77 atoms): 88 to 5,160 s each on 16 vCPUs (AMD EPYC, AMD EPYC 9755, Intel Xeon).", "r²SCAN+rVV10 force constants by finite differences in our DFT code (13 atoms): 613 s on 8 vCPUs (AMD EPYC)."]}